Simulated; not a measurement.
{"formula": "TaSbO5", "space_group": "C2/c", "property": "Seebeck coefficient against doping and temperature", "of": {"carriers": "electrons"}, "method": {"name": "Boltzmann equation at a constant relaxation time, on HSE06's bands with spin–orbit coupling, as our own script fitted them to its levels and r²SCAN's", "program": "The DFT code and BoltzTraP2 26.3.1", "known_error": "In our only tests with gaps over 1 eV in r²SCAN, on three oxides and TiCoSb, whose gaps reach 2.2 eV, it fell short of all 14 measured coefficients, typically by a third."}, "notes": ["BoltzTraP2 interpolated the bands from 302 k-points that symmetry leaves distinct, and misses further points near the edges by about 1 meV.", "Each mass is that of one parabolic band with as many electrons and the same conductivity or Seebeck coefficient.", "The values without an axis are for grains of all orientations side by side. In so low a symmetry the axes are the conductivity's principal ones, which are found anew at each doping and temperature.", "While one sign of carrier conducts, the coefficient depends on how the relaxation time changes with energy, and not on its length. The second set of values has scattering in proportion to the density of states, which in doped crystals missed measurements by more, nearly always falling short, and sometimes had the wrong sign.", "Doping only moves the Fermi level in the static crystal's bands, which is crude at 10²¹ per cm³. Phonon drag and polarons are left out, and whether the crystal can be so doped or so heated isn't calculated.", "The remaining notes are on the crystal's structure and ground state.", "In a wide-gap oxide of Ti, V, Nb, Ta, Mo or W, the gap in r²SCAN is typically 0 to 15% below the measured edge of absorption, by our tests."], "caution": "The crystal's structure or ground state is in some doubt; see the notes after the results.", "values": {"net_doping_per_cm3": [1e+18, 1e+19, 1e+20, 1e+21], "seebeck_coefficient_microvolt_per_K": {"300 K": [-510, -314, -136, -45], "600 K": [-604, -406, -217, -83], "900 K": [-664, -466, -273, -114]}, "seebeck_coefficient_with_scattering_by_density_of_states_microvolt_per_K": {"300 K": [-454, -261, -99, -9], "600 K": [-546, -349, -162, -27], "900 K": [-598, -400, -207, -49]}, "seebeck_coefficient_by_axis_microvolt_per_K": {"best conducting": {"300 K": [-517, -321, -142, -40], "600 K": [-606, -409, -217, -73], "900 K": [-659, -461, -266, -98]}, "second": {"300 K": [-509, -314, -136, -54], "600 K": [-608, -411, -223, -97], "900 K": [-676, -478, -286, -131]}, "third": {"300 K": [-490, -294, -117, -43], "600 K": [-585, -388, -201, -89], "900 K": [-655, -458, -268, -129]}}, "conductivity_over_relaxation_time_1e18_per_ohm_m_s": {"300 K": [0.04, 0.4, 3.8, 30], "600 K": [0.036, 0.36, 3.5, 29], "900 K": [0.033, 0.33, 3.2, 27]}, "conductivity_over_relaxation_time_by_axis_1e18_per_ohm_m_s": {"best conducting": {"300 K": [0.061, 0.61, 6.1, 48], "600 K": [0.058, 0.58, 5.7, 45], "900 K": [0.052, 0.52, 5.1, 40]}, "second": {"300 K": [0.038, 0.37, 3.6, 31], "600 K": [0.034, 0.34, 3.3, 30], "900 K": [0.032, 0.32, 3.2, 29]}, "third": {"300 K": [0.021, 0.21, 1.8, 11], "600 K": [0.016, 0.16, 1.5, 11], "900 K": [0.014, 0.14, 1.3, 11]}}, "fermi_level_above_the_conduction_band_bottom_eV": {"300 K": [-0.09, -0.03, 0.06, 0.27], "600 K": [-0.23, -0.11, 0.02, 0.25], "900 K": [-0.41, -0.23, -0.04, 0.23]}, "conductivity_mass_in_electron_masses": {"300 K": [0.7, 0.71, 0.74, 0.95], "600 K": [0.78, 0.78, 0.8, 0.98], "900 K": [0.86, 0.86, 0.88, 1.1]}, "seebeck_mass_in_electron_masses": {"300 K": [1.1, 1.1, 1.1, 1.5], "600 K": [1.2, 1.2, 1.2, 1.5], "900 K": [1.2, 1.3, 1.3, 1.4]}, "highest_power_factor_over_relaxation_time_1e10_W_per_m_K2_s": {"300 K": 7.0, "600 K": 20, "900 K": 36}, "doping_at_that_power_factor_per_cm3": {"300 K": 9e+19, "600 K": 8e+20, "900 K": 7e+20}, "seebeck_coefficient_at_that_power_factor_microvolt_per_K": {"300 K": -141, "600 K": -94, "900 K": -136}, "with_a_coefficient_of_at_least_100_microvolt_per_K": {"highest_power_factor_over_relaxation_time_1e10_W_per_m_K2_s": {"600 K": 20}, "doping_at_that_power_factor_per_cm3": {"600 K": 7e+20}, "seebeck_coefficient_at_that_power_factor_microvolt_per_K": {"600 K": -100}}, "gap_of_these_bands_eV": 4.39}, "structure": {"cell": {"a": 8.423, "b": 6.19, "c": 7.207, "beta": 115}, "sites": [["Ta", "4e", 0, 0.4673, 0.25], ["Sb", "4a", 0, 0, 0], ["O", "4e", 0, 0.1252, 0.25], ["O", "8f", 0.0129, 0.313, 0.9568], ["O", "8f", 0.2483, 0.4683, 0.3666]], "relaxed_in": "r²SCAN", "starting_structure": "a calculated one from the Alexandria database"}, "ground_state": {"method": "r²SCAN", "program": "dft", "energy_above_hull_meV_per_atom": 13, "magnetic_order": "none"}, "notes_on_the_results": {"notes": ["The bands are r²SCAN's, corrected by a fit to HSE06's own levels at 42 k-points. Near the edges the fit misses a point that is left out of it by about 4 meV, on average.", "The bands have a gap of 4.39 eV, against a gap of 3.25 eV in r²SCAN with spin–orbit coupling.", "Within 0.3 eV of their bottom, the conduction bands have minima at a point near k = (0, 0.81, 0) (2 valleys) and at a point near k = (0, 0.31, 0) (2 valleys, 0.21 eV higher). Here k is in the reciprocal axes of the conventional cell. Valleys with a barrier of under 15 meV between them count as one.", "The highest power factor is sought among the dopings of 10¹⁷ to 10²¹ per cm³ that give the coefficient the carriers' own sign, and leave the Fermi level within 0.5 eV of the gap. At 600 K its coefficient is under 100 μV/K in size, so the carriers' own conduction of heat would leave a poor thermoelectric.", "The remaining notes are on the crystal's structure and ground state.", "The crystal lies 13 meV per atom above another structure of this formula, one from our own calculations in space group Cc."]}, "run_times": {"this_property": ["r²SCAN+SOC single point with band energies, 7 runs (14 atoms, 60 k-points): from 9 s (bands at 12 k-points) to 23 s (bands at 80 k-points) on 16 vCPUs (AMD EPYC), summing to 2.0 min.", "Gaussian-process model of a hybrid's correction to the bands, 3 runs: 1 to 2 s each on 4 vCPUs (AMD EPYC), summing to 5 s.", "HSE06+SOC single point with band energies, 2 runs (14 atoms, 30 k-points, light settings): 80 s (bands at 18 k-points) and 85 s (bands at 12 k-points) on 16 vCPUs (AMD EPYC).", "BoltzTraP2, band interpolation and Boltzmann transport (14 atoms, 9 bands, 302 irreducible k-points): 10 s on 4 vCPUs (AMD EPYC).", "BoltzTraP2, band interpolation and search for valleys (14 atoms, 9 bands, 302 irreducible k-points): 5 s on 4 vCPUs (AMD EPYC).", "Together these used 78 vCPU-minutes."]}}